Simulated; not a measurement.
{"formula": "Y2O3", "space_group": "C2/m", "property": "point defect", "of": {"defect": "interstitial H"}, "method": {"name": "r²SCAN supercell at one k-point, searched from several starting structures in PBEsol, corrected for its size, and set against HSE06's band edges", "program": "VASP 6.6.1, with our DFT code for the band edges and the permittivity, and pydefect 0.10.1 for the correction", "known_error": "Hydrogen's levels were 0.07 eV from measured ones on average in eight semiconductors, though in wide gaps it came out deep where a shallow state is also seen; formation energies were 0.5 eV off for Schottky and Frenkel pairs, nearly all in halides, and a like calculation of neutral oxygen vacancies was 0.8 eV off."}, "notes": ["Charges from +1 to −1 were calculated, in a supercell of 75 atoms whose images lie 10.2 Å apart. There, at one mean-value k-point, away from Γ, VASP relaxed twelve defect structures with PBEsol, and then, with r²SCAN, the best at each charge that the defect held. A relaxation stops, often at its first step in the second functional, once it is predicted to gain under 4 meV more in the first or 8 meV in the second, and that gain is counted. One that runs out of steps may have up to 50 meV left. The size correction (after Kumagai and Oba) uses a static permittivity of 17 to 26 by axis.", "Only its likeliest places were calculated, so a lower one may have been missed. Only the nearest neighbours are listed, so longer bonds may be left out. HSE06 often makes so wide a gap too narrow, by a few tenths of an eV or, in the widest, by over 2 eV, so levels may lie further from one edge or both than is given, and one just inside the true gap may be missed. The edges' error also passes into the formation energies of charged states, and of those with a shallow or localised carrier.", "The remaining notes are on the crystal's structure and ground state.", "A real form can lie above another if it is made at high pressure or temperature. DFT can also misrank two forms, as r²SCAN puts rutile above anatase, and hcp Co above bcc.", "The gap in r²SCAN is typically 20 to 30% too narrow, by our tests."], "caution": "The crystal's structure or ground state is in some doubt; see the notes after the results.", "structure": {"cell": {"a": 13.947, "b": 3.489, "c": 8.613, "beta": 100.2}, "sites": [["Y", "4i", 0.1353, 0, 0.4875], ["Y", "4i", 0.1906, 0, 0.137], ["Y", "4i", 0.4671, 0, 0.1866], ["O", "2a", 0, 0, 0], ["O", "4i", 0.0291, 0, 0.6569], ["O", "4i", 0.2934, 0, 0.3767], ["O", "4i", 0.3254, 0, 0.0302], ["O", "4i", 0.3724, 0, 0.7177]], "relaxed_in": "r²SCAN", "starting_structure": "a calculated one from the Materials Project"}, "values": {"host_band_gap_eV": 5.61, "stable_charges": [1, -1], "transition_levels": [{"charges": "+1/-1", "above_valence_band_eV": 3.45, "below_conduction_band_eV": 2.16}], "formation_energy_with_fermi_level_at_valence_band_top_eV": {"+1": -1.66, "-1": 5.24}, "formation_energy_with_fermi_level_in_mid_gap_eV": 1.14, "growth_for_these_energies": {"favours_the_defect": "most", "chemical_potentials_from_elements_at_0_K_eV": {"H": -0.71}, "in_equilibrium_with": ["H₂ gas at 1000 K and 1 bar"]}}, "ground_state": {"method": "r²SCAN", "program": "our DFT code", "energy_above_hull_meV_per_atom": 34, "magnetic_order": "none"}, "notes_on_the_results": {"notes": ["Aligned by the mean electrostatic potential, HSE06's valence-band top lies 0.74 eV below r²SCAN's, and its conduction-band bottom 0.27 eV above r²SCAN's, whose gap is 4.59 eV with the supercell's settings. Unless it is said below, a deep level stays put while those edges move, so its depth changes by that edge's shift.", "The level (+1/−1) takes more than one electron at once (negative U), and there the charge 0 lies 1.22 eV higher.", "At a charge of +1, it has 1 O at 1.09 Å. At a charge of −1, it has 8 O at 2.37 to 2.86 Å and 6 Y at 2.38 to 2.64 Å.", "With the Fermi level at the valence-band top, the formation energy is 3.02 eV at a charge of 0. By these runs that charge is never stable.", "H₂ is taken as no richer than at 1000 K and 1 bar, and all else is at 0 K. Steam and hydrogen's other gaseous compounds are counted only as solids at 0 K, so in a crystal that hydrogen reduces easily the true formation energy is higher. With the Fermi level less than 1.66 eV above the valence-band top, or less than 0.37 eV below the conduction-band bottom, its energy is below zero, so it would form until it had pushed the Fermi level back.", "The remaining notes are on the crystal's structure and ground state.", "The crystal lies 34 meV per atom above another structure of this formula, a measured one (COD 1513300) in space group Ia-3."]}, "run_times": {"this_property": ["Our DFT code, r²SCAN single point (15 atoms, 60 k-points): 8 s on 4 vCPUs (AMD EPYC).", "Our DFT code, HSE06 single point with band energies (15 atoms, 36 k-points, bands at 3 k-points): 51 s on 16 vCPUs (AMD EPYC).", "Our DFT code, r²SCAN single point with band energies (15 atoms, 108 k-points, bands at 4 k-points): 9 s on 4 vCPUs (AMD EPYC).", "Our DFT code, r²SCAN DFPT Γ-point phonons, permittivity and Born charges with their ground state (15 atoms, 60 k-points, further k-points of its own for the field's response): 31 s on 16 vCPUs (Intel Xeon).", "pydefect, finite-size charge corrections, 12 runs: 2 to 3 s each on 4 vCPUs, summing to 28 s.", "Its runs, timed or not, include those on the perfect crystal, and any on an element, but not those behind its hull of competing phases."]}}